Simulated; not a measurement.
{"title": "Co-reactant's ligand exchange, on hydroxylated wurtzite ZnO(0001), with 5.6 bridging OH per nm²: first GaEt₃ binds at O–H and loses Et as C₂H₆; and in this step H₂O replaces the grafted group's Et with OH, releasing C₂H₆", "sort": "co-reactant's ligand exchange", "process": "Steps of this sort occur in a co-reactant's half-cycle of atomic layer deposition. These molecules and this surface are one of many combinations that were calculated for comparison, and need not be a working process.", "equation": "O–GaEt₂* + H₂O → O–GaEt(OH)* + C₂H₆", "notation": "A star marks what is bound to the surface. The atoms before a grafted atom count the surface's hydrogens that its ligands have taken, and it may be bonded to more. Et is ethyl.", "surface": "hydroxylated wurtzite ZnO(0001), with 5.6 bridging OH per nm², carrying the product of O–H* + GaEt₃ → O–GaEt₂* + C₂H₆. Its Ga atom is bonded to one O and one OH of the face's own", "molecules": ["GaEt₃, triethylgallium (TEGa)", "H₂O, water", "C₂H₆, ethane"], "series": [{"series": "on several surfaces: first GaEt₃ binds at X–H and loses Et as C₂H₆; and in this step H₂O replaces the grafted group's Et with OH, releasing C₂H₆", "what_changes": "the surface", "here": "hydroxylated wurtzite ZnO(0001), with 5.6 bridging OH per nm²"}, {"series": "on hydroxylated wurtzite ZnO(0001), with 5.6 bridging OH per nm²: first MEt₃ binds at O–H and loses Et as C₂H₆; and in this step H₂O replaces the grafted group's Et with OH, releasing C₂H₆", "what_changes": "the central atom M", "here": "Ga"}, {"series": "on hydroxylated wurtzite ZnO(0001), with 5.6 bridging OH per nm²: first GaL₃ binds at O–H and loses L as HL; and in this step H₂O replaces the grafted group's L with OH, releasing HL", "what_changes": "the ligand L", "here": "Et"}], "method": {"slab": "The slab was cut from the bulk crystal, with 4 bilayers, of which the lowest 2 are held. It has one OH for every two top Zn, at places that were sought with the learned potential PET-MAD and ranked in r²SCAN+rVV10. Its back has H on half of the O, which fills its bands. The cell has r²SCAN+rVV10's own lattice constants. The slab is undoped, so the field of the crystal's spontaneous polarisation isn't screened by carriers. For this record DFT relaxed all but the 54 held atoms of the slab's 128 (GaZn₄₈C₄H₂₁O₅₄), in a periodic cell of 11.17 by 11.17 Å at 120° (1.08 nm²) that is 27.5 Å high.", "dft": "Plane-wave PAW DFT in our DFT code, with a cutoff of 540 eV (around which the plane waves fade out), the Γ point alone, Gaussian smearing of 0.01 eV and a dipole correction. Each gas is one molecule in a box, at the same cutoff. Structures were converged on r²SCAN+rVV10's own forces, to 0.03 eV/Å unless a doubt says otherwise, by our optimiser, in which a learned potential only chooses the next point. Each energy is then a single point with a search for lower electronic states, magnetic ones included. The values in HSE06-D3(BJ), rev-vdW-DF2, RPBE and ωB97M-V are such single points on r²SCAN+rVV10's structures, and not those methods' own minima or saddles. RPBE has no dispersion term, so can put a state that dispersion binds, as it does a large adsorbed molecule, far too high.", "search": "Paths were searched with the potential PET-MAD (PET-MAD-S 1.6, learned from r²SCAN without spin), with D3(BJ) added. From 6 choices of reacting atoms it relaxed 204 poses with the bonds half made, tried to climb from 32 of them to saddles, and drove the bonds from 20 other starts, and found 20 paths, repeats included. The choices were of these sorts: at the grafted Ga, with the molecule's hydrogen going straight to the Et; at the grafted Ga, with the molecule's proton passed on by an OH bonded to one Ga and one Zn; at the grafted Ga, with the molecule's proton passed on by an OH bonded to three Zn. A second learned potential made 164 further searches for saddles and relaxed 200 poses of the adsorbed gas. 6 of the lowest paths were then tried in DFT. The record gives one that runs downhill from the gas if there is one, and otherwise the lowest, preferring those without side reactions. Each saddle has a negative curvature in DFT, and was followed down on both sides. A lower path, or another reaction altogether, may exist. Any barrier between the gas and the path's start wasn't searched for in DFT.", "zero_point_terms": "They are harmonic, from the vibrations of 18 atoms at and around the reacting bonds, with all the others held. Each is for r²SCAN+rVV10's own states, and needn't suit a method whose value is between others.", "warnings": "The optimiser's points go through the program's interface for dynamics, which can warn of a trajectory's energy whenever the search jumps to an unrelated structure. A real change of electronic state at a given structure shows against its single point, and is then listed as a doubt."}, "known_errors": ["This sort of step missed our check against measurements. Against 4 measured apparent activation energies, of silanes with silica's OH and of water with Al–CH₃, with zero-point terms added, r²SCAN+rVV10 was off by 0.27 eV on average (31% of their mean size), and too low in 2. On the same structures the error was 0.26 eV (30%) in HSE06-D3(BJ), 0.28 eV (33%) in rev-vdW-DF2, 0.48 eV (56%) in RPBE. Of 5 differences over 0.3 eV between those cases, r²SCAN+rVV10 had the right sign in 3, and was off by 0.45 eV (55%) on average. One reference was measured in supercritical CO₂, and one is our slope through two measured rates. No barrier of a metal precursor, or on a nitride, was checked. As a rough test of energies, one molecule's ligand exchanges in r²SCAN+rVV10 released this share of a whole cycle's measured heat, which includes the film's condensation: 72% for Al₂O₃.", "In 97 random steps of this kind, searched with one potential, a second search with twice the tries found a path more than 0.1 eV lower, or one with no barrier, in 16, where barriers averaged 0.9 eV. Three slower ones hadn't ended, and neither search can find a mechanism that wasn't among its routes.", "On our structures, mostly of non-metals, VASP's single points repeated 133 of r²SCAN+rVV10's barriers to 0.008 eV on average (1% of their mean size), and 159 reaction energies to 0.012 eV (1%). A finer k-mesh moved such values by under 0.01 eV on average (under 1%), and by 0.17 eV at most.", "Energies are electronic ones, extrapolated to no smearing, with no zero-point, thermal or entropy terms and no spin–orbit coupling. They hold for this slab and coverage, and the slab's size wasn't varied for this case."], "doubts": ["Some of these results are doubtful; see the notes after them."], "reacting_bonds": {"site_and_mechanism": "at the grafted Ga, with the molecule's proton passed on by an OH bonded to one Ga and one Zn", "bonds_to_form": ["Ga114–O129", "H130–O106", "H111–C123"], "bonds_to_break": ["O129–H130", "O106–H111", "Ga114–C123"]}, "outcome": "One saddle was found on the path.", "values": [{"quantity": "barrier, for a later part of the step", "definition": "The energy of the saddle less that of the adsorbed complex. The path itself starts 0.40 eV above the latter, and no barrier between those two was calculated.", "eV": {"r²SCAN+rVV10": 1.51, "HSE06-D3(BJ)": 1.62, "rev-vdW-DF2": 1.42, "RPBE": 1.33, "ωB97M-V": 1.65}, "agreement": "The slab's 4 methods with dispersion span 0.23 eV, or 15% of r²SCAN+rVV10's value.", "zero_point_term_to_add_eV": {"r²SCAN+rVV10": -0.12}}, {"quantity": "saddle's energy from the gas, for a later part of the step", "definition": "The energy of the saddle less that of the reactants apart. It's negative where the saddle lies below the gas's level.", "eV": {"r²SCAN+rVV10": 0.07, "HSE06-D3(BJ)": 0.2, "rev-vdW-DF2": 0.11, "RPBE": 0.54, "ωB97M-V": 0.34}, "agreement": "The slab's 4 methods with dispersion agree on the sign, and span 0.27 eV. RPBE, without dispersion, has the same sign as r²SCAN+rVV10.", "zero_point_term_to_add_eV": {"r²SCAN+rVV10": 0.02}}, {"quantity": "reverse barrier, for a part of the step", "definition": "The energy of the saddle less that of the path's end.", "eV": {"r²SCAN+rVV10": 1.47, "HSE06-D3(BJ)": 1.49, "rev-vdW-DF2": 1.39, "RPBE": 1.66, "ωB97M-V": 1.67}, "agreement": "The slab's 4 methods with dispersion span 0.28 eV, or 19% of r²SCAN+rVV10's value.", "zero_point_term_to_add_eV": {"r²SCAN+rVV10": -0.11}}, {"quantity": "adsorption energy", "definition": "The energy of the adsorbed complex less that of the reactants apart. It's negative where the gas binds. The value includes a change of the surface's own, in which Zn99–O105 parted. Only places near the reacting sites were searched.", "eV": {"r²SCAN+rVV10": -1.44, "HSE06-D3(BJ)": -1.42, "rev-vdW-DF2": -1.31, "RPBE": -0.8, "ωB97M-V": -1.31}, "agreement": "The slab's 4 methods with dispersion agree on the sign, and span 0.13 eV, or 9% of r²SCAN+rVV10's value. RPBE, without dispersion, has the same sign as r²SCAN+rVV10.", "zero_point_term_to_add_eV": {"r²SCAN+rVV10": 0.14}}, {"quantity": "reaction energy", "definition": "The energy of the products apart less that of the reactants apart. It's negative where the step releases energy. The surface after was relaxed from this path's end, and may not be in its lowest form.", "eV": {"r²SCAN+rVV10": -1.05, "HSE06-D3(BJ)": -0.96, "rev-vdW-DF2": -1.06, "RPBE": -1.49, "ωB97M-V": -0.97}, "agreement": "The slab's 4 methods with dispersion agree on the sign, and span 0.10 eV, or 10% of r²SCAN+rVV10's value. RPBE, without dispersion, has the same sign as r²SCAN+rVV10.", "zero_point_term_to_add_eV": {"r²SCAN+rVV10": 0.1}}, {"quantity": "reaction energy to the lowest product found", "definition": "The same equation's energy, to the lowest product of a separate search over sites and conformers, which a learned potential proposed and DFT relaxed. No path to that product was calculated. This case's series take this value. Its route or site, before it relaxed: at the grafted Ga, with the molecule's hydrogen going straight to the Et. In it Ga114 is bonded to O103, O129, O106 and C116; O129 is bonded to H131, Ga114 and Zn97.", "eV": {"r²SCAN+rVV10": -1.23, "HSE06-D3(BJ)": -1.13, "rev-vdW-DF2": -1.18, "RPBE": -1.6, "ωB97M-V": -1.16}, "agreement": "The slab's 4 methods with dispersion agree on the sign, and span 0.10 eV, or 8% of r²SCAN+rVV10's value. RPBE, without dispersion, has the same sign as r²SCAN+rVV10."}, {"quantity": "reaction energy before anything leaves", "definition": "The energy of the path's end less that of the reactants apart.", "eV": {"r²SCAN+rVV10": -1.4, "HSE06-D3(BJ)": -1.29, "rev-vdW-DF2": -1.28, "RPBE": -1.13, "ωB97M-V": -1.33}, "agreement": "The slab's 4 methods with dispersion agree on the sign, and span 0.12 eV, or 9% of r²SCAN+rVV10's value. RPBE, without dispersion, has the same sign as r²SCAN+rVV10.", "zero_point_term_to_add_eV": {"r²SCAN+rVV10": 0.13}}, {"quantity": "desorption energy of what leaves", "definition": "The energy of the products apart less that of the path's end. It includes the surface's relaxation afterwards, and no barrier to it was searched for.", "eV": {"r²SCAN+rVV10": 0.35, "HSE06-D3(BJ)": 0.32, "rev-vdW-DF2": 0.23, "RPBE": -0.36, "ωB97M-V": 0.36}, "agreement": "The slab's 4 methods with dispersion agree on the sign, and span 0.13 eV, or 37% of r²SCAN+rVV10's value. RPBE, without dispersion, has the opposite sign to r²SCAN+rVV10.", "zero_point_term_to_add_eV": {"r²SCAN+rVV10": -0.03}}], "notes": ["No rate is given, since the barrier or the vibrations that were calculated don't support one."], "states": {"about": "All of these are r²SCAN+rVV10's, unless a key names another method. An atom's number is its place in the cell, and a bonded neighbour is any atom within about 1.3 times the sum of the covalent radii, which at a saddle can be a mere contact. Energies count from the surface before the step, with any arriving gas far away. An imaginary wavenumber is from DFT's curvature along a direction that the optimiser's model gave, so its size is a lower limit. Stiff vibrations are the harmonic ones above 1300 cm⁻¹, of the atoms around the reacting bonds alone. A slab's gap and edges are those of the whole thin slab at its k-points, surface states and underside included, so they aren't the material's own. Where a molecule has no bound empty level, its LUMO is a state of its box. The dipole is the whole cell's, and is positive where its positive end is on top.", "in_order": [{"state": "the surface before the step", "is": "a minimum", "lengths_Å": {"H111–C123": 3.79, "O106–H111": 0.97, "Ga114–C123": 1.99}, "bonded_neighbours_Å": {"O106": "H111 0.97, Ga114 1.98, Zn102 1.98", "H111": "O106 0.97", "Ga114": "O103 1.89, O106 1.98, C116 1.98, C123 1.99", "C123": "H128 1.09, H127 1.10, C122 1.53, Ga114 1.99"}, "bader_charges_e": {"O106": -1.29, "H111": 0.59, "Ga114": 1.54, "C123": -0.34}, "gap_eV": {"r²SCAN+rVV10": 1.6, "HSE06-D3(BJ)": 2.7}, "band_edges_from_the_vacuum_eV": {"r²SCAN+rVV10": {"highest_filled": -5.22, "lowest_empty": -3.62}, "HSE06-D3(BJ)": {"highest_filled": -5.86, "lowest_empty": -3.16}}, "dipole_e_Å": -0.25}, {"state": "the arriving gas", "is": "a molecule of H₂O", "lengths_Å": {"O129–H130": 0.96}, "stiff_vibrations_per_cm": [1642, 3811, 3913], "bonded_neighbours_Å": {"O129": "H130 0.96, H131 0.96", "H130": "O129 0.96"}, "bader_charges_e": {"O129": -1.13, "H130": 0.57}, "homo_lumo_gap_eV": {"r²SCAN+rVV10": 7.22, "HSE06-D3(BJ)": 7.97}}, {"state": "the adsorbed complex", "is": "a minimum off the path, the lowest that was found with the gas whole, which may lie at another site", "energy_eV": -1.44, "lengths_Å": {"O129–H130": 0.99, "O129–Zn99": 2.03, "H131–O105": 1.59}, "bonded_neighbours_Å": {"Zn99": "O81 1.93, O90 1.95, O87 1.96, O129 2.03", "O105": "H110 0.96, Zn94 1.94", "O129": "H130 0.99, H131 1.01, Zn99 2.03", "H130": "O129 0.99", "H131": "O129 1.01"}, "bader_charges_e": {"Zn99": 1.3, "O105": -1.25, "O129": -1.27, "H130": 0.63, "H131": 0.65, "sum over the atoms from the gas": 0.01}, "gap_eV": {"r²SCAN+rVV10": 1.56, "HSE06-D3(BJ)": 2.58}, "dipole_e_Å": -0.44, "other_bonds_since_the_reactants": "Zn99–O129 formed, and Zn96–O108 and Zn99–O105 parted"}, {"state": "the path's start", "is": "a minimum", "energy_eV": -1.04, "lengths_Å": {"Ga114–O129": 2.05, "H130–O106": 1.02, "H111–C123": 2.95, "O129–H130": 3.35, "O106–H111": 0.98, "Ga114–C123": 1.98}, "other_bonds_since_the_reactants": "Zn96–O106 and Zn102–O129 formed, and Zn96–O104, Zn96–O108, Zn102–O106 and O106–Ga114 parted"}, {"state": "the saddle", "is": "a saddle", "energy_eV": 0.07, "lengths_Å": {"Ga114–O129": 1.89, "H130–O106": 0.97, "H111–C123": 1.33, "O129–H130": 3.04, "O106–H111": 1.34, "Ga114–C123": 2.25}, "angles_deg": {"H130–O129–Ga114": 93, "C123–Ga114–O129": 112, "O129–H130–O106": 81, "H111–O106–H130": 108, "O106–H111–C123": 151, "Ga114–C123–H111": 72}, "imaginary_wavenumber_per_cm": 1069, "bonded_neighbours_Å": {"O106": "H130 0.97, Zn96 1.97", "H111": "C123 1.33", "Ga114": "O103 1.82, O129 1.89, C116 1.97, C123 2.25", "C123": "H127 1.09, H128 1.10, H111 1.33, C122 1.53, Ga114 2.25", "O129": "H131 0.98, Ga114 1.89, Zn102 1.99", "H130": "O106 0.97"}, "bader_charges_e": {"O106": -1.22, "H111": 0.41, "Ga114": 1.63, "C123": -0.39, "O129": -1.29, "H130": 0.58}, "gap_eV": {"r²SCAN+rVV10": 1.62, "HSE06-D3(BJ)": 2.91}, "dipole_e_Å": -0.25, "other_bonds_since_the_reactants": "Zn96–O106 and Zn102–O129 formed, and Zn95–O103, Zn96–O104, Zn96–O108, Zn102–O106 and O106–Ga114 parted"}, {"state": "the path's end", "is": "a minimum", "energy_eV": -1.4, "lengths_Å": {"Ga114–O129": 1.9, "H130–O106": 0.97, "H111–C123": 1.09, "O129–H130": 2.73, "O106–H111": 3.56, "Ga114–C123": 3.96}, "bonded_neighbours_Å": {"O106": "H130 0.97, Ga114 1.97, Zn96 2.10", "H111": "C123 1.09", "Ga114": "O103 1.84, O129 1.90, O106 1.97, C116 1.96", "C123": "H111 1.09, H127 1.09, H128 1.09, C122 1.52", "O129": "H131 0.98, Ga114 1.90, Zn102 1.97", "H130": "O106 0.97"}, "bader_charges_e": {"O106": -1.25, "H111": 0.0, "Ga114": 1.71, "C123": 0.06, "O129": -1.31, "H130": 0.56}, "gap_eV": {"r²SCAN+rVV10": 1.56, "HSE06-D3(BJ)": 2.76}, "dipole_e_Å": -0.32, "other_bonds_since_the_reactants": "Zn96–O106 and Zn102–O129 formed, and Zn95–O103, Zn96–O108 and Zn102–O106 parted"}, {"state": "the surface after the step", "is": "a minimum", "lengths_Å": {"Ga114–O129": 1.9, "H130–O106": 0.97, "O129–H130": 2.74}, "stiff_vibrations_per_cm": [1449, 3018, 3063, 3526, 3729], "bonded_neighbours_Å": {"O106": "H130 0.97, Ga114 1.97, Zn96 2.08", "Ga114": "O103 1.84, O129 1.90, O106 1.97, C116 1.96", "O129": "H131 0.98, Ga114 1.90, Zn102 1.97", "H130": "O106 0.97"}, "bader_charges_e": {"O106": -1.26, "Ga114": 1.71, "O129": -1.31, "H130": 0.57}, "gap_eV": {"r²SCAN+rVV10": 1.52, "HSE06-D3(BJ)": 2.71}, "band_edges_from_the_vacuum_eV": {"r²SCAN+rVV10": {"highest_filled": -5.38, "lowest_empty": -3.86}, "HSE06-D3(BJ)": {"highest_filled": -6.15, "lowest_empty": -3.44}}, "dipole_e_Å": -0.39, "other_bonds_since_the_reactants": "Zn96–O106 and Zn102–O129 formed, and Zn95–O103, Zn96–O108 and Zn102–O106 parted"}, {"state": "the leaving gas", "is": "a molecule of C₂H₆", "lengths_Å": {"H111–C123": 1.09}, "bonded_neighbours_Å": {"H111": "C123 1.09", "C123": "H111 1.09, H127 1.09, H128 1.09, C122 1.52"}, "bader_charges_e": {"H111": -0.02, "C123": 0.06}, "homo_lumo_gap_eV": {"r²SCAN+rVV10": 8.37, "HSE06-D3(BJ)": 8.77}}]}, "structures": {"about": "Positions in Å of the reacting groups and the atoms that hold them, with the vacuum along +z. The slab is periodic in its plane, so two bonded atoms may be printed a cell apart. The minima and saddles are r²SCAN+rVV10's.", "the path's start": "Zn96 -4.73 8.03 15.36; Zn102 -2.01 6.46 15.34; O103 -0.26 9.37 16.69; O106 -4.51 7.81 17.40; H111 -3.61 7.43 17.55; Ga114 -0.85 8.45 18.21; C116 0.64 7.57 19.19; C122 -2.88 10.61 18.27; C123 -2.25 9.52 19.13; H124 -2.12 11.29 17.86; H125 -3.40 10.17 17.41; H126 -3.61 11.22 18.81; H127 -3.03 8.86 19.52; H128 -1.77 9.97 20.01; O129 -1.83 6.89 17.31; H130 -5.17 7.04 17.44; H131 -1.53 6.06 17.71", "the saddle": "Zn96 -4.72 8.02 15.49; Zn102 -2.04 6.41 15.27; O103 -0.47 9.07 16.83; O106 -4.24 8.13 17.40; H111 -3.17 8.44 18.15; Ga114 -1.01 7.90 18.11; C116 0.34 7.29 19.40; C122 -2.79 10.59 18.56; C123 -2.58 9.17 19.09; H124 -1.99 10.85 17.85; H125 -3.75 10.66 18.03; H126 -2.79 11.34 19.35; H127 -3.36 8.90 19.82; H128 -1.67 9.17 19.72; O129 -1.75 6.38 17.24; H130 -4.61 7.30 17.72; H131 -1.30 5.54 17.43", "the path's end": "Zn96 -4.70 8.00 15.56; Zn102 -2.02 6.35 15.21; O103 -0.72 8.97 16.90; O106 -3.67 8.20 17.39; H111 -2.56 10.46 19.89; Ga114 -1.80 7.91 17.95; C116 -1.52 7.81 19.89; C122 -3.10 11.70 18.20; C123 -2.41 11.48 19.54; H124 -2.64 11.07 17.43; H125 -4.16 11.43 18.25; H126 -3.03 12.74 17.87; H127 -2.80 12.16 20.31; H128 -1.33 11.64 19.48; O129 -1.81 6.18 17.16; H130 -4.13 7.47 17.82; H131 -1.25 5.42 17.39"}, "notes_on_the_results": {"doubts": ["At the path's start O129–H130 parted already. No saddle was located for that, and one may lie higher.", "In the adsorbed complex, from which the barrier counts, the gas is bonded to Zn99 and not to the reacting site. By the saddle that hold has given way to Zn102–O129, and the value includes that change."]}, "run_times": ["search for the lowest product with the learned potential PET-MAD and D3(BJ), 2 runs (131 to 136 atoms): 360 to 657 s each on 16 vCPUs (AMD EPYC).", "first guesses at the step's saddles with the learned potential PET-MAD and D3(BJ), 2 runs (131 to 136 atoms): 430 to 553 s each on 16 vCPUs (AMD EPYC, Intel Xeon).", "relaxations with a learned potential, and not DFT, 3 runs (123 to 131 atoms): 27 to 64 s each on one shared H100.", "checks of the proposed structures with the learned potential PET-MAD and D3(BJ), 3 runs (131 to 136 atoms): 42 to 306 s each on 8 vCPUs (AMD EPYC, Intel Xeon).", "r²SCAN+rVV10 relaxation in our DFT code, with the learned potential PET-MAD choosing the steps, 15 runs (114 to 131 atoms): 33 to 92 s each on 16 vCPUs (AMD EPYC, Intel Xeon).", "r²SCAN+rVV10 single point in our DFT code, with a search for lower electronic states, 18 runs (114 to 131 atoms): 41 to 278 s each on 16 vCPUs (AMD EPYC, Intel Xeon).", "r²SCAN+rVV10 relaxation of a molecule in our DFT code, with the learned potential PET-MAD choosing the steps, 4 runs (3 to 22 atoms): 12 to 37 s each on 8 vCPUs (AMD EPYC).", "r²SCAN+rVV10 single point of a molecule in our DFT code, with a search for lower electronic states, 4 runs (3 to 22 atoms): 15 to 49 s each on 8 vCPUs (AMD EPYC, Intel Xeon).", "search for the step's paths with the learned potential PET-MAD and D3(BJ) (131 atoms): 6,896 s on 16 vCPUs (Intel Xeon).", "searches for saddles and their ends with a learned potential, and not DFT, 3 runs (131 atoms): 47 to 667 s each on one shared H100.", "turning groups about their bonds, with no energies: 5 s on 4 vCPUs (Intel Xeon).", "r²SCAN+rVV10 search for saddles and their ends in our DFT code, with the learned potential PET-MAD choosing the steps (131 atoms): 882 s on 16 vCPUs (AMD EPYC).", "rev-vdW-DF2 single point in our DFT code, with a search for lower electronic states, 2 runs (123 to 128 atoms): 62 to 119 s each on 16 vCPUs (AMD EPYC, Intel Xeon).", "RPBE single point in our DFT code, with a search for lower electronic states, 2 runs (123 to 128 atoms): 36 to 92 s each on 16 vCPUs (AMD EPYC, Intel Xeon).", "HSE06-D3(BJ) single point in our DFT code, with a search for lower electronic states, 2 runs (123 to 128 atoms): 313 to 362 s each on 16 vCPUs (Intel Xeon).", "ωB97M-V single point in our DFT code, with a search for lower electronic states (123 atoms): 770 s on 16 vCPUs (Intel Xeon).", "rev-vdW-DF2 single point of a molecule in our DFT code, with a search for lower electronic states, 2 runs (3 to 8 atoms): 11 to 21 s each on 8 vCPUs (AMD EPYC).", "RPBE single point of a molecule in our DFT code, with a search for lower electronic states, 2 runs (3 to 8 atoms): 6 to 15 s each on 8 vCPUs (AMD EPYC).", "HSE06-D3(BJ) single point of a molecule in our DFT code, with a search for lower electronic states, 2 runs (3 to 8 atoms): 12 to 26 s each on 8 vCPUs (AMD EPYC).", "ωB97M-V single point of a molecule in our DFT code, with a search for lower electronic states, 2 runs (3 to 8 atoms): 34 to 62 s each on 8 vCPUs (AMD EPYC).", "ωB97M-V single point in our DFT code, with a search for lower electronic states (128 atoms): 24 s on one H100.", "rev-vdW-DF2 single points on 4 structures in our DFT code, with a search for lower electronic states (131 atoms): 300 s on 16 vCPUs (Intel Xeon).", "RPBE single points on 4 structures in our DFT code, with a search for lower electronic states (131 atoms): 410 s on 16 vCPUs (Intel Xeon).", "HSE06-D3(BJ) single points on 4 structures in our DFT code, with a search for lower electronic states (131 atoms): 720 s on 16 vCPUs (AMD EPYC).", "ωB97M-V single points on 4 structures in our DFT code, with a search for lower electronic states (131 atoms): 94 s on one H100.", "r²SCAN+rVV10 force constants by finite differences in our DFT code, 5 runs (123 to 131 atoms): 692 to 1,037 s each on 16 vCPUs (AMD EPYC, Intel Xeon, Intel Xeon 6975P-C).", "r²SCAN+rVV10 force constants by finite differences in our DFT code, 2 runs (3 to 8 atoms): 35 to 180 s each on 8 vCPUs (AMD EPYC)."]}